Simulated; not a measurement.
{"formula": "K3PrSb2O6", "space_group": "P-3m1", "property": "band gap", "method": {"name": "HSE06, without phonons or spin–orbit coupling, but for the values that name the coupling", "program": "our DFT code", "known_error": "In our tests on six semiconductors with 4f electrons in the core, HSE06's gap was narrower than the measured one, mostly an edge of absorption, by 0.35 eV on average and by up to 0.6."}, "notes": ["Real 4f levels can lie within the gap, and absorb light below it.", "The remaining notes are on the crystal's structure and ground state.", "Pr is calculated as trivalent, with its 4f electrons held in the core, so their moment and levels are left out. Its PAW file is pslibrary's, regenerated with an added f projector that was set by agreement with VASP.", "Pr's filled 4f level can really lie above the anions' bands, and narrow the gap greatly. Pr₂O₃'s measured optical gap is 3.9 eV (quoted by Boust et al., arXiv:2110.00400), while in our test HSE06 gave 5.3 with Pr's 4f shell frozen.", "The ground state's values with spin–orbit coupling are our DFT code's without it, plus the changes that VASP finds in r²SCAN, since our DFT code can't add it with our PAW files that hold 4f electrons in the core."], "structure": {"cell": {"a": 6.194, "c": 7.164}, "sites": [["K", "1a", 0, 0, 0], ["K", "2d", "1/3", "2/3", 0.3586], ["Pr", "1b", 0, 0, 0.5], ["Sb", "2d", "1/3", "2/3", 0.8325], ["O", "6i", 0.1768, 0.8232, 0.699]], "relaxed_in": "r²SCAN", "starting_structure": "a calculated one from the Alexandria database"}, "values": {"band_gap_eV": 3.95, "gap_type": "indirect", "valence_top_at": "Γ", "conduction_bottom_at": "K", "least_direct_gap_eV": 4.37, "least_direct_gap_at": "Γ", "band_gap_with_spin_orbit_eV": 3.94, "least_direct_gap_with_spin_orbit_eV": 4.29}, "ground_state": {"method": "r²SCAN", "program": "our DFT code", "energy_above_hull_meV_per_atom": 0, "band_gap_eV": 3.31, "band_gap_with_spin_orbit_eV": 3.31, "magnetic_order_without_4f_moments": "none"}, "notes_on_the_results": {"notes": ["The gap with spin–orbit coupling is HSE06's, less the 0.01 eV that the coupling takes from the gap in VASP's r²SCAN on this structure. That is only an estimate. The least direct gap with it is estimated in the same way. The coupling can't be added in our DFT code, since our PAW files with 4f electrons in the core are only scalar-relativistic."]}, "run_times": {"this_property": ["Our DFT code, HSE06 single point with band energies (12 atoms, 3×3×3 k-mesh, bands at 4 k-points): 60 s on 16 vCPUs (Intel Xeon)."]}}